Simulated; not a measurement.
{"formula": "YbCuSb", "space_group": "P6_3/mmc", "property": "Mössbauer parameters", "of": {"nucleus": "121Sb"}, "method": {"name": "r²SCAN", "program": "dft", "known_error": "In our tests its isomer shifts missed 16 measured ones by 0.5 mm/s on average, and its quadrupole couplings missed 83 measured ones of various elements, three of them Sb's, by 10% in the median."}, "notes": ["The parameters are for atoms at rest. Velocities are for the γ ray of 37.13 keV. The coupling is eQVzz, for the ground level's tabulated quadrupole moment Q of −543 mb (Stone, IAEA, INDC(NDS)-0833, 2021).", "The isomer shift is against InSb, from the density at the nucleus by a straight line that is fitted to the measured shifts of 16 sites. In our tests that line put InSb itself at +0.47 mm/s, and not at zero. How well it ranks similar crystals hasn't been tested.", "Spin–orbit coupling is left out, which can move the gradients at and beside Yb and Sb. In our tests it moved some heavy elements' by next to nothing, and Bi's in Bi₂Se₃ by over half.", "The remaining notes are on the crystal's structure and ground state.", "r²SCAN binds trivalent Yb too weakly, by about 0.6 eV for each Yb atom beyond its usual error, and divalent YbCl₂ by 0.4, in our tests against measurement."], "caution": "The crystal's structure or ground state is in some doubt; see the notes after the results.", "values": {"sites": {"Sb": {"isomer_shift_mm_per_s": 2.28, "quadrupole_coupling_mm_per_s": 3.22, "Vzz_1e21_V_per_m2": -7.35, "asymmetry": 0, "Vzz_axis": "along c"}}}, "structure": {"cell": {"a": 4.425, "c": 7.892}, "sites": [["Yb", "2a", 0, 0, 0], ["Cu", "2c", "1/3", "2/3", 0.25], ["Sb", "2d", "1/3", "2/3", 0.75]], "relaxed_in": "r²SCAN", "starting_structure": "a calculated one from the Materials Project"}, "ground_state": {"method": "r²SCAN", "program": "dft", "energy_above_hull_meV_per_atom": 0, "magnetic_order": "none"}, "notes_on_the_results": {"notes": ["By Löwdin's projections, Sb's valence shell holds 1.38 s and 3.95 p electrons, of which the p orbital along the axis of Vzz holds 1.38 electrons, and the two across it 1.29 each on average. These counts move charge from anions to cations, so they compare only between sites with like neighbours, and to about 0.03 electron. In our tests an imbalance of under 0.2 electron followed the gradient poorly. In a few test crystals an s electron was worth about −19 mm/s of shift, and a p electron +1.", "The remaining notes are on the crystal's structure and ground state.", "r²SCAN puts ytterbium's filled 4f states too high, which often closes a gap. In that functional the crystal's electrons nearly fill whole bands, so the real one may well be a semiconductor.", "Spin–orbit coupling takes the ground state's density of states at the Fermi level from 0.25 to 1.57 per eV per atom. So large a change may come from a sharp peak, and is then unreliable."]}, "run_times": {"this_property": ["r²SCAN single point with electric field gradients (6 atoms, 3,971 k-points): 19 s on 16 vCPUs (AMD EPYC).", "r²SCAN single point with electric field gradients (6 atoms, 1,800 k-points): 32 s on 4 vCPUs (AMD EPYC).", "r²SCAN single point (6 atoms, 847 k-points): 23 s on 4 vCPUs (AMD EPYC).", "Together these used 8.7 vCPU-minutes."]}}